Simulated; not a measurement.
{"formula": "Sr2HgO2Br2", "space_group": "C2/m", "property": "spin–orbit splittings at the band edges", "method": {"name": "r²SCAN with spin–orbit coupling", "program": "dft", "known_error": "In our tests on 11 semiconductors with no atom heavier than tellurium, r²SCAN's split-off energies were typically 5% under the measured ones (in Carrier and Wei, arXiv:cond-mat/0403409), while its gaps are usually too narrow, and its spin splittings have had only one test against measurement (Sakano et al., arXiv:1205.3005)."}, "notes": ["The bands, and so the gap, were made self-consistent with spin–orbit coupling, with no atom moved.", "The crystal has an inversion, which with time reversal keeps every level twofold, so no band's spins are split.", "Coordinates of k are in the reciprocal axes of the conventional cell.", "The remaining notes are on the crystal's structure and ground state.", "The gap in r²SCAN is typically 20 to 30% too narrow, by our tests."], "structure": {"cell": {"a": 11.963, "b": 4.047, "c": 8.116, "beta": 122.84}, "sites": [["Sr", "4i", 0.1918, 0, 0.7652], ["Hg", "2a", 0, 0, 0], ["O", "4i", 0.1872, 0, 0.0669], ["Br", "4i", 0.4196, 0, 0.6265]], "relaxed_in": "r²SCAN", "starting_structure": "a calculated one from the Alexandria database"}, "values": {"r²SCAN_gap_without_the_coupling_eV": 3.83, "r²SCAN_gap_with_the_coupling_eV": 3.76, "valence_top_at": "near k = (0.99, 0.1, −0.49)", "conduction_bottom_at": "Γ", "valence_spin_splitting_meV": 0, "valence_spin_splitting_coefficient_α_eV_Å": 0, "conduction_spin_splitting_meV": 0, "conduction_spin_splitting_coefficient_α_eV_Å": 0}, "ground_state": {"method": "r²SCAN", "program": "dft", "energy_above_hull_meV_per_atom": 0, "magnetic_order": "none"}, "notes_on_the_results": {"notes": ["Without the coupling, neither edge is a threefold level that lies clear of the other bands, so no split-off energy is given."]}, "run_times": {"this_property": ["r²SCAN+SOC single point with band energies (7 atoms, 60 k-points, with a search for the band edges over many further k-points): 12 s on 16 vCPUs (Intel Xeon)."]}}